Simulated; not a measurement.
{"material": "amorphous SiO₂/largely crystalline HfO₂ with an oxide layer of 50% Bi and 50% Ge", "family": "dipole layers between amorphous silica and largely crystalline hafnia", "design": {"dopant": "Ge", "codopant": "Bi", "share": 50}, "added_cations_1e14_per_cm2": {"Bi": 3.63, "Ge": 3.63}, "method": "Learned potentials made this structure. NEP89 quenched the two films, and PET-MAD relaxed them, and then, with every mass set to 25 u, melted the middle of the stack at 5000 K, held it at 3200 K for 4.5 ps, cooled it to 1400 K in 9 ps and then to 100 K, and relaxed it. r²SCAN at 500 eV (PAW, Γ point, dipole correction) then relaxed it for up to 12 steps, towards 0.12 eV/Å. Atoms tagged 0 stayed where the potentials put them, and those tagged 2 moved as one body. The undoped stacks' and crystalline oxides' values were calculated beforehand in the DFT code, with the same PAW files. A threshold shift is the vacuum step of a blank, which is the same stack with a layer of HfO₂, less this stack's.", "check_against_measurements": "This method missed its check: for six elements, differences between mean shifts were 0.32 V off, where 0.25 was allowed and predicting no change gives 0.44. That supports a large change's direction, and not its size. The other quantities are unchecked. No measured shift was compared for Bi. No measured shift was compared for Ge.", "limits": "There is no silicon channel, gate metal or fixed charge, and the layer was put at the interface by hand. The potentials have no explicit long-range electrostatics. PET-MAD's energies favour large dipoles more than r²SCAN's do, so it probably exaggerates differences between layers. The slab's free faces can set its gap. The melt's height is fixed by an assumed volume for each oxide, which the added thickness mostly repeats.", "note": "This is one small glass. Its step scatters from glass to glass by 0.6 to 1.2 V, depending on the layer, so only the mean of many is a prediction. A state's shares are as the DFT code divides it among the atoms, and another division would give other shares.", "zero_of_the_shifts": "The blank only adds HfO₂ to HfO₂, which should shift nothing, yet its vacuum step lies 0.26 ± 0.05 V from that of the stack with no layer, for an unknown cause. So the zero of these shifts is unsure by about that much, and those from the blank were mostly more negative than the measured ones.", "threshold_shift_of_all_cells_V": {"mean": -0.493, "standard_error": 0.067, "cells": 128, "mean_from_the_stack_with_no_layer": -0.228}, "r2SCAN": {"vacuum_step_hafnia_less_silica_eV": -1.241, "slab_gap_eV": 3.663, "highest_filled_state_shares": {"Si": 0.0, "O": 0.94, "Hf": 0.05, "Bi": 0.0, "Ge": 0.01}, "lowest_empty_state_shares": {"Si": 0.01, "O": 0.49, "Hf": 0.12, "Bi": 0.29, "Ge": 0.08}, "threshold_shift_V": -0.625, "largest_force_left_eV_per_angstrom": 0.061, "dopants": {"Bi": {"effective_coordination_number": 3.31, "oxygen_bond_angstrom": 2.169, "share_of_its_oxygens_on_Si": 0.23, "share_of_its_oxygens_on_Hf": 0.62}, "Ge": {"effective_coordination_number": 3.97, "oxygen_bond_angstrom": 1.762, "share_of_its_oxygens_on_Si": 0.2, "share_of_its_oxygens_on_Hf": 0.67}}, "Si_O_Si_bridges": 41, "oxygens_on_one_Si": 14, "O_O_bonds": 0}, "structure_from_the_learned_potentials": {"cell_angstrom": [10.5, 10.5, 29.0], "elements": "Si O O O O Si O Si O O O O O O O O Si O O O O Si Si O Si Si Si Si O O O O O O O O O Si O O O Si Si O O O Si O Si Si Si Si O O Si O O O O O O O Si Si O O Si Si O Si O O O O O O O Hf O O O O O O Hf Hf Hf Hf Hf Hf Hf O O Hf Hf Hf Hf Hf Hf Hf Hf Hf Hf O O O O O Hf O O O Hf O O Hf O O O O O O O O O O O O O Hf O O Hf O O O O O Hf O O O O O O O O Bi Ge Bi O O Ge Bi Ge O O Bi O O O Ge O O O O", "tags": "0000011001100101111111111000100010000001101111100111010010010100111111102211121211121211122221211111122122122111212211122212221222112222111221121111111111111111111111", "positions_angstrom": [[9.438, 1.567, 7.157], [3.667, 6.087, 7.316], [10.252, 8.343, 5.537], [7.912, 2.169, 7.31], [0.241, 3.894, 8.438], [4.453, 7.563, 12.326], [8.086, 1.699, 11.828], [0.986, 3.529, 7.065], [6.335, 0.138, 7.071], [8.086, 9.146, 12.262], [4.207, 1.047, 10.699], [3.45, 8.221, 8.84], [4.907, 9.695, 5.18], [2.113, 1.86, 13.294], [9.073, 8.654, 8.036], [4.048, 6.161, 11.529], [0.202, 6.733, 11.518], [7.025, 2.104, 14.28], [0.384, 5.373, 10.648], [5.51, 0.218, 12.888], [3.866, 8.997, 11.772], [7.014, 8.551, 11.236], [7.27, 1.462, 15.823], [1.052, 6.084, 14.812], [9.923, 4.832, 9.449], [6.342, 1.71, 7.427], [2.511, 9.424, 8.25], [1.383, 8.343, 5.74], [9.74, 0.4, 13.618], [2.467, 2.821, 7.187], [5.47, 8.047, 7.12], [5.261, 2.635, 6.611], [5.268, 6.342, 9.246], [9.355, 0.16, 6.376], [1.267, 4.969, 6.391], [10.402, 2.577, 6.301], [9.43, 6.233, 8.777], [3.481, 10.419, 5.591], [10.253, 1.352, 8.551], [1.77, 10.324, 9.35], [6.063, 7.672, 12.229], [2.72, 5.62, 6.07], [5.729, 1.77, 13.343], [8.754, 3.935, 10.065], [5.964, 1.992, 9.039], [6.077, 9.693, 10.556], [1.454, 2.781, 12.083], [7.583, 8.795, 5.791], [6.082, 9.27, 6.256], [5.106, 2.393, 10.359], [4.848, 10.255, 11.45], [9.118, 7.691, 9.318], [2.229, 6.995, 5.306], [10.291, 0.396, 11.023], [9.071, 9.065, 6.447], [2.196, 9.582, 5.021], [10.357, 2.681, 12.42], [1.453, 8.596, 7.346], [3.56, 4.339, 5.403], [7.674, 7.747, 10.031], [3.37, 10.364, 7.232], [10.207, 7.926, 10.518], [4.518, 7.212, 8.129], [3.714, 2.834, 6.09], [6.491, 5.117, 11.169], [1.568, 2.179, 10.557], [9.557, 1.236, 12.209], [5.079, 5.325, 10.502], [5.725, 2.638, 11.933], [0.711, 0.965, 9.819], [4.428, 3.858, 10.102], [3.457, 1.497, 5.16], [0.285, 9.881, 21.952], [3.789, 2.107, 22.16], [1.98, 6.017, 20.354], [9.132, 0.834, 20.111], [4.998, 9.964, 17.976], [7.288, 0.635, 23.541], [5.865, 3.314, 20.071], [7.284, 9.881, 21.954], [1.552, 3.374, 19.982], [10.368, 4.037, 17.883], [3.261, 1.191, 19.012], [5.536, 7.042, 23.972], [7.256, 4.732, 19.821], [3.787, 0.633, 23.54], [0.262, 5.012, 19.901], [7.304, 10.186, 19.905], [3.872, 9.851, 19.818], [2.036, 8.472, 22.437], [9.037, 3.225, 22.456], [9.034, 4.599, 23.926], [2.037, 1.785, 23.976], [9.246, 7.641, 18.529], [5.536, 8.472, 22.436], [0.203, 10.136, 19.841], [8.501, 9.492, 14.106], [5.354, 1.899, 18.639], [5.686, 7.806, 18.37], [2.179, 2.657, 18.264], [9.074, 2.232, 18.555], [7.285, 5.891, 23.551], [3.786, 5.892, 23.551], [5.628, 8.645, 20.3], [9.035, 7.04, 23.972], [5.535, 9.846, 23.904], [5.983, 5.915, 18.798], [2.034, 4.599, 23.925], [5.537, 3.224, 22.457], [4.048, 3.336, 17.85], [8.707, 1.891, 16.482], [8.552, 6.456, 17.112], [0.286, 5.891, 23.55], [5.944, 1.844, 16.653], [3.784, 4.632, 21.971], [0.287, 0.635, 23.54], [7.312, 1.271, 18.651], [5.039, 7.611, 16.493], [2.118, 2.021, 16.146], [0.285, 4.633, 21.97], [5.536, 4.6, 23.925], [7.286, 4.633, 21.97], [2.815, 5.596, 17.568], [0.286, 2.11, 22.161], [9.039, 9.844, 23.905], [2.035, 7.041, 23.97], [1.969, 9.258, 20.276], [3.786, 7.355, 22.155], [0.285, 7.354, 22.153], [9.036, 8.47, 22.437], [9.174, 8.778, 20.314], [8.932, 6.06, 19.838], [2.038, 3.224, 22.457], [9.037, 1.784, 23.978], [7.286, 7.354, 22.154], [7.288, 2.109, 22.162], [7.792, 3.942, 17.917], [0.525, 1.264, 18.298], [2.477, 5.816, 13.483], [5.539, 1.784, 23.979], [2.037, 9.846, 23.905], [0.591, 6.733, 18.464], [10.342, 9.301, 18.014], [3.781, 9.88, 21.952], [9.116, 4.86, 15.146], [3.623, 7.922, 18.883], [9.035, 3.507, 20.238], [4.398, 9.567, 15.961], [2.906, 2.61, 14.677], [8.024, 3.922, 12.003], [9.559, 6.313, 12.687], [3.233, 4.341, 14.912], [2.352, 6.737, 18.823], [4.579, 5.036, 16.663], [9.019, 4.798, 16.919], [7.476, 8.749, 18.386], [2.411, 9.513, 16.629], [0.682, 0.066, 16.358], [3.91, 7.23, 13.805], [5.492, 0.627, 20.249], [4.515, 2.047, 14.371], [9.888, 6.333, 14.446], [2.092, 4.213, 12.365], [7.334, 10.341, 15.457], [9.402, 7.956, 14.915], [1.528, 7.118, 12.293]]}, "structure_after_r2SCAN": {"cell_angstrom": [10.5, 10.5, 29.0], "elements": "Si O O O O Si O Si O O O O O O O O Si O O O O Si Si O Si Si Si Si O O O O O O O O O Si O O O Si Si O O O Si O Si Si Si Si O O Si O O O O O O O Si Si O O Si Si O Si O O O O O O O Hf O O O O O O Hf Hf Hf Hf Hf Hf Hf O O Hf Hf Hf Hf Hf Hf Hf Hf Hf Hf O O O O O Hf O O O Hf O O Hf O O O O O O O O O O O O O Hf O O Hf O O O O O Hf O O O O O O O O Bi Ge Bi O O Ge Bi Ge O O Bi O O O Ge O O O O", "tags": "0000011001100101111111111000100010000001101111100111010010010100111111102211121211121211122221211111122122122111212211122212221222112222111221121111111111111111111111", "positions_angstrom": [[9.438, 1.567, 7.157], [3.667, 6.087, 7.316], [10.252, 8.343, 5.537], [7.912, 2.169, 7.31], [0.241, 3.894, 8.438], [4.406, 7.58, 12.263], [8.111, 1.716, 11.718], [0.986, 3.529, 7.065], [6.335, 0.138, 7.071], [8.042, 9.18, 12.148], [4.18, 1.042, 10.63], [3.45, 8.221, 8.84], [4.907, 9.695, 5.18], [2.218, 1.872, 13.125], [9.073, 8.654, 8.036], [4.01, 6.166, 11.491], [0.247, 6.764, 11.447], [7.1, 2.09, 14.113], [0.514, 5.444, 10.546], [5.592, 0.158, 12.737], [3.824, 9.011, 11.707], [6.97, 8.539, 11.149], [7.375, 1.517, 15.673], [1.014, 6.027, 14.754], [9.971, 4.861, 9.446], [6.342, 1.71, 7.427], [2.511, 9.424, 8.25], [1.383, 8.343, 5.74], [9.702, 0.389, 13.554], [2.467, 2.821, 7.187], [5.47, 8.047, 7.12], [5.261, 2.635, 6.611], [5.275, 6.344, 9.244], [9.355, 0.16, 6.376], [1.267, 4.969, 6.391], [10.402, 2.577, 6.301], [9.43, 6.233, 8.777], [3.481, 10.419, 5.591], [10.253, 1.352, 8.551], [1.785, 10.328, 9.347], [6.018, 7.692, 12.167], [2.72, 5.62, 6.07], [5.79, 1.699, 13.228], [8.811, 3.997, 10.114], [5.963, 1.994, 9.024], [6.014, 9.628, 10.406], [1.452, 2.811, 12.005], [7.583, 8.795, 5.791], [6.082, 9.27, 6.256], [5.076, 2.395, 10.318], [4.828, 10.234, 11.332], [9.117, 7.688, 9.306], [2.229, 6.995, 5.306], [10.331, 0.39, 11.008], [9.071, 9.065, 6.447], [2.196, 9.582, 5.021], [10.374, 2.668, 12.409], [1.453, 8.596, 7.346], [3.56, 4.339, 5.403], [7.666, 7.692, 10.001], [3.37, 10.364, 7.232], [10.214, 7.967, 10.482], [4.518, 7.212, 8.129], [3.714, 2.834, 6.09], [6.444, 5.093, 11.209], [1.55, 2.227, 10.479], [9.562, 1.242, 12.151], [5.061, 5.319, 10.489], [5.707, 2.613, 11.869], [0.726, 0.97, 9.794], [4.401, 3.861, 10.069], [3.457, 1.497, 5.16], [0.51, 9.931, 21.674], [4.014, 2.157, 21.883], [2.249, 5.981, 20.019], [9.327, 0.835, 19.849], [5.189, 9.914, 17.657], [7.513, 0.685, 23.263], [6.084, 3.367, 19.864], [7.508, 9.93, 21.676], [1.728, 3.376, 19.726], [10.562, 4.025, 17.615], [3.471, 1.189, 18.738], [5.76, 7.092, 23.694], [7.487, 4.785, 19.574], [4.012, 0.683, 23.262], [0.491, 5.039, 19.631], [7.5, 10.196, 19.631], [4.082, 9.856, 19.525], [2.261, 8.522, 22.159], [9.262, 3.275, 22.179], [9.259, 4.649, 23.648], [2.262, 1.835, 23.698], [9.462, 7.653, 18.25], [5.761, 8.522, 22.159], [0.414, 10.149, 19.566], [8.444, 9.498, 13.992], [5.532, 1.993, 18.458], [5.91, 7.821, 18.087], [2.36, 2.645, 18.022], [9.26, 2.225, 18.323], [7.51, 5.941, 23.273], [4.01, 5.942, 23.273], [5.859, 8.67, 20.019], [9.26, 7.09, 23.694], [5.76, 9.896, 23.626], [6.193, 5.912, 18.502], [2.259, 4.649, 23.648], [5.762, 3.273, 22.18], [4.184, 3.443, 17.724], [8.86, 1.889, 16.247], [8.796, 6.428, 16.85], [0.51, 5.941, 23.272], [6.111, 2.084, 16.494], [4.009, 4.681, 21.694], [0.512, 0.685, 23.262], [7.484, 1.284, 18.4], [5.328, 7.526, 16.208], [2.216, 2.068, 15.952], [0.51, 4.683, 21.692], [5.761, 4.65, 23.647], [7.511, 4.683, 21.693], [3.041, 5.737, 17.137], [0.511, 2.16, 21.883], [9.264, 9.894, 23.627], [2.26, 7.091, 23.692], [2.179, 9.265, 19.986], [4.011, 7.405, 21.877], [0.51, 7.404, 21.875], [9.261, 8.52, 22.159], [9.406, 8.785, 20.036], [9.148, 6.082, 19.57], [2.263, 3.274, 22.179], [9.262, 1.834, 23.701], [7.511, 7.404, 21.876], [7.513, 2.159, 21.884], [7.98, 3.938, 17.708], [0.709, 1.254, 18.059], [2.478, 5.818, 13.461], [5.764, 1.834, 23.701], [2.262, 9.896, 23.627], [0.807, 6.761, 18.202], [10.524, 9.32, 17.725], [4.006, 9.93, 21.674], [9.098, 4.802, 14.899], [3.854, 7.924, 18.613], [9.238, 3.528, 19.981], [4.54, 9.449, 15.655], [3.037, 2.606, 14.494], [8.026, 3.928, 12.011], [9.571, 6.269, 12.548], [3.43, 4.317, 14.68], [2.582, 6.742, 18.496], [4.857, 5.044, 16.446], [9.186, 4.749, 16.673], [7.697, 8.752, 18.115], [2.566, 9.486, 16.378], [0.857, 0.059, 16.091], [3.89, 7.276, 13.758], [5.687, 0.636, 19.974], [4.582, 1.853, 14.297], [9.873, 6.32, 14.302], [2.03, 4.261, 12.314], [7.3, 10.382, 15.364], [9.4, 7.962, 14.715], [1.523, 7.157, 12.295]]}, "run_times": ["melt and quench of 2 cells with the learned potential PET-MAD, 64 runs (166 atoms): 2,166 to 7,622 s each on 4 vCPUs (AMD EPYC, Intel Xeon).", "r²SCAN relaxation, 128 runs (166 atoms): 136 to 1,329 s each on 16 vCPUs (AMD EPYC, Intel Xeon).", "HSE06 single point, 4 runs (166 atoms): 404 to 640 s each on 16 vCPUs (AMD EPYC, Intel Xeon)."]}